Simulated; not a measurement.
{"formula": "TiMnB3", "space_group": "Cmcm", "property": "plasma frequency and Fermi velocity", "method": {"name": "r²SCAN", "program": "The DFT code and BoltzTraP2 26.3.1", "known_error": "In our tests on 28 metals, its plasma frequencies missed the measured ones by 13% in the median and were mostly too high, most of all in the magnets Fe and FeSn, at 1.7 and 2.6 times the measured."}, "notes": ["BoltzTraP2 interpolated the bands from 1440 irreducible k-points. The sums over the Fermi surface are at 300 K, without spin–orbit coupling. The plasma frequency is Drude's, unscreened. All electrons are taken to have one mean free path λ, which isn't calculated. Correlations that make electrons heavier are left out.", "These are the figures of the magnetic order that is given, and can change much with that order.", "The remaining notes are on the crystal's structure and ground state.", "r²SCAN can give a metal moments that are too large, or that the real one lacks, and can choose the wrong order."], "values": {"plasma_frequency_eV": 2.63, "rms_fermi_velocity_1e5_m_per_s": 3.17, "resistivity_times_mean_free_path_1e-16_ohm_m2": 25.2, "lowest_plasma_frequency_eV": 2.07, "highest_plasma_frequency_eV": 2.87, "resistivity_times_mean_free_path_along_best_axis_1e-16_ohm_m2": 20.4, "resistivity_times_mean_free_path_along_worst_axis_1e-16_ohm_m2": 43.7}, "structure": {"cell": {"a": 3.144, "b": 18.06, "c": 2.998}, "sites": [["Ti", "4c", 0, 0.073, 0.25], ["Mn", "4c", 0, 0.7944, 0.25], ["B", "4c", 0, 0.3782, 0.25], ["B", "4c", 0, 0.4755, 0.25], ["B", "4c", 0, 0.6739, 0.25]], "relaxed_in": "r²SCAN", "starting_structure": "a calculated one, made by putting other elements into a structure from the Materials Project or the Crystallography Open Database and relaxing it with the learned potential PET-OMat"}, "ground_state": {"method": "r²SCAN", "program": "dft", "energy_above_hull_meV_per_atom": 26, "magnetic_order": "antiferromagnetic"}, "notes_on_the_results": {"notes": ["The plasma frequency is 2.87 eV along c, 2.86 along a and 2.07 along b, with a root mean square of 2.63. On their own k-mesh, these sums have 0.22 states per eV and atom at the Fermi level.", "The resistivity times λ is 20.4 × 10⁻¹⁶ Ω m² along c, 21.2 along a and 43.7 along b, with a harmonic mean of 25.2."]}, "run_times": {"this_property": ["r²SCAN single point with band energies, 9 runs (20 atoms, 528 k-points, spin-polarised): from 21 s (bands at 100 k-points) to 48 s (bands at 576 k-points) on 16 vCPUs (AMD EPYC), summing to 5.5 min.", "BoltzTraP2, band interpolation and Boltzmann transport, 4 runs (20 atoms, 14 bands): from 4 s (100 irreducible k-points) to 15 s (1,440 irreducible k-points) on 4 vCPUs (AMD EPYC), summing to 28 s.", "Together these used 89 vCPU-minutes."]}}